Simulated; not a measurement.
{"formula": "RbScGeS3", "space_group": "P2_1/m", "property": "band gap", "method": {"name": "HSE06, without phonons or spin–orbit coupling, but for the values that name the coupling", "program": "dft", "known_error": "In our tests on 150 semiconductors to which it gave 1 to 4 eV, HSE06 missed the measured gap by 0.3 eV on average, and was up to about 1 eV too narrow in ionic ones."}, "notes": ["HSE06's band edges were sought on its k-mesh, at points where the ground state's bands lie at or near their edges, and where its own levels pointed to a narrower gap. So a place that symmetry doesn't fix is usually taken from those bands, and is only rough.", "Coordinates of k are in the reciprocal axes of the conventional cell."], "structure": {"cell": {"a": 8.331, "b": 3.746, "c": 10.473, "beta": 111.63}, "sites": [["Rb", "2e", 0.2255, 0.25, 0.269], ["Sc", "2e", 0.6281, 0.25, 0.1514], ["Ge", "2e", 0.135, 0.25, 0.5617], ["S", "2e", 0.1336, 0.25, 0.7807], ["S", "2e", 0.5972, 0.25, 0.9018], ["S", "2e", 0.6626, 0.25, 0.4114]], "relaxed_in": "r²SCAN+rVV10", "starting_structure": "a calculated one from the Open Quantum Materials Database"}, "values": {"band_gap_eV": 1.78, "gap_type": "indirect", "valence_top_at": "near k = (0.48, 0.08, −0.49)", "conduction_bottom_at": "Γ", "least_direct_gap_eV": 1.84, "least_direct_gap_at": "Γ", "band_gap_with_spin_orbit_eV": 1.78}, "ground_state": {"method": "r²SCAN+rVV10", "program": "dft", "energy_above_hull_meV_per_atom": 27, "band_gap_eV": 1.41, "magnetic_order": "none"}, "notes_on_the_results": {"notes": ["Spin–orbit coupling doesn't change the gap in r²SCAN on this structure, and so is taken not to change HSE06's."]}, "run_times": {"this_property": ["HSE06 single point with band energies (12 atoms, 48 k-points, bands at 5 k-points): 38 s on 16 vCPUs (Intel Xeon).", "r²SCAN single point, 2 runs (12 atoms): 13 s (36 k-points) and 26 s (120 k-points) on 4 vCPUs (Intel Xeon).", "r²SCAN single point with band energies (12 atoms, 36 k-points, bands at 79 k-points): 4 s on 16 vCPUs (AMD EPYC).", "r²SCAN single point with band energies, 4 runs (12 atoms, 36 k-points): from 13 s (bands at 15 k-points) to 20 s (bands at 34 k-points) on 4 vCPUs (Intel Xeon), summing to 66 s.", "r²SCAN+SOC single point with band energies (12 atoms, 36 k-points, with a search for the band edges over many further k-points): 7 s on 16 vCPUs (AMD EPYC).", "Together these used 20 vCPU-minutes.", "Of these, the runs added for a study of the band edges with spin–orbit coupling (methods run: r²SCAN, r²SCAN+SOC) used 9.9 vCPU-minutes.", "A calculation may also rest on runs that weren't added for it."]}}